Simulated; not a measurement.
{"material": "amorphous Al₀.₅Y₀.₅O₁.₀₉N₀.₂₇ on GaN", "family": "amorphous insulators on GaN and silicon carbide", "design": {"channel": "GaN", "host": "Y", "guest": "Al", "share": 0.5, "nitrogen": 0.2}, "what": "one cell of amorphous Al₀.₅Y₀.₅O₁.₀₉N₀.₂₇", "formula": "Al23Y23N12O51", "method": "Quenched from the melt with the learned potential PET-MAD, which also gave the vibrations, and relaxed with its cell in r²SCAN (our DFT code). The gap with vibrations is from one snapshot, so its difference from the gap at rest is noisy. A gap is at Γ. It passes over one filled level for every 20 anions, and up to as many empty ones that are spread over fewer than ten atoms. The optical permittivity is from r²SCAN in VASP.", "check_against_measurements": {"summary": "Barriers for holes were compared with 18 photoemission values from three groups, mostly of simple oxides on GaN. A change of insulator within one group's values was 0.63 eV off, against 1.03 eV for predicting no change, but among the metal oxides alone it was hardly better than predicting no change. Barriers for electrons failed the same check (1.6 eV off, no better than no change), and oxynitrides, the interface's own dipole and the other properties are unchecked.", "properties": {"barrier for holes": {"bar": "missed, with an error in a change of 0.63 eV, where 0.5 was allowed and predicting no change gives 1.03", "least_change_taken_as_resolved": "0.65 eV"}}, "failed": {"barrier for electrons": "an error in a change of 1.63 eV, against a bar of 0.50 and 1.60 for predicting no change"}}, "known_limit": "Against 12 measured cases on GaN and SiC, ten of this method's conduction edges were within about 0.8 eV, as often high as low. MgO's was about 3 eV too low, and that of an oxide of Al and Ti 1.5 eV too high. So a change in the barrier for electrons between insulators was no better than predicting none.", "caveats": ["By our own rule, a cell is partly crystallised if its cations' strongest Bragg peak is over half a perfect crystal's. Glassy ones have 0.15 to 0.4 of it, and some lie between.", "The hybrid's gaps of these glasses can miss those of real films by about 2 eV either way. Silica's is 9.9 eV against a measured 8.9 (Afanas'ev and Stesmans, 2000), and MgO's barriers on GaN are 2.3 eV for holes and 0.1 for electrons, against a measured 1.2 and 2.8 (Supardan and colleagues, 2019)."], "quench_ps": 14.1, "partly_crystallised": false, "density_g_cm3": 4.124, "optical_permittivity_zz": 3.658, "gap_ev": {"r2scan": 3.379, "hse06": 4.181, "dielectric_dependent_pbe0": 5.093, "dielectric_dependent_pbe0_with_vibrations": 4.809}, "cations": {"Al": {"anions_around": 4.13, "median_bond_angstrom": 1.799}, "Y": {"anions_around": 6.261, "median_bond_angstrom": 2.318}}, "largest_force_left_ev_angstrom": 0.059, "structure_from_learned_potential": {"lattice_angstrom": [[11.381, 0.0, 0.0], [0.0, 11.381, 0.0], [0.0, 0.0, 11.381]], "sites_fractional": [["Al", 0.7224, 0.7434, 0.541], ["O", 0.7915, 0.1316, 0.9802], ["O", 0.5721, 0.6322, 0.9086], ["Y", 0.8139, 0.7007, 0.2425], ["Y", 0.3711, 0.8457, 0.538], ["O", 0.8672, 0.5333, 0.345], ["N", 0.4017, 0.1665, 0.7401], ["Y", 0.6462, 0.9726, 0.3607], ["Y", 0.138, 0.281, 0.8572], ["O", 0.8001, 0.0874, 0.4718], ["O", 0.8841, 0.6043, 0.082], ["O", 0.5588, 0.5457, 0.692], ["N", 0.2674, 0.2439, 0.0062], ["Y", 0.6128, 0.4496, 0.5004], ["O", 0.949, 0.4968, 0.6151], ["Al", 0.8935, 0.9536, 0.1886], ["Y", 0.3233, 0.4626, 0.6467], ["Y", 0.5188, 0.7483, 0.7488], ["O", 0.5242, 0.0496, 0.2383], ["O", 0.6927, 0.7689, 0.3823], ["N", 0.1847, 0.3209, 0.6426], ["O", 0.7436, 0.5854, 0.5424], ["N", 0.2843, 0.6506, 0.5538], ["Y", 0.2324, 0.3747, 0.1596], ["Al", 0.2626, 0.1762, 0.6467], ["O", 0.6628, 0.5031, 0.0876], ["Al", 0.4687, 0.0909, 0.6146], ["O", 0.9314, 0.8535, 0.0743], ["N", 0.3219, 0.0846, 0.5173], ["O", 0.0603, 0.4606, 0.1981], ["N", 0.3345, 0.8119, 0.7374], ["Y", 0.0176, 0.5752, 0.8078], ["Al", 0.5314, 0.4942, 0.8373], ["Al", 0.8185, 0.4692, 0.0389], ["Y", 0.6303, 0.3373, 0.1811], ["Al", 0.0269, 0.1735, 0.3168], ["Al", 0.2207, 0.0229, 0.4068], ["O", 0.55, 0.7375, 0.5499], ["O", 0.0706, 0.0616, 0.4127], ["Y", 0.773, 0.2468, 0.8262], ["O", 0.4254, 0.9783, 0.0105], ["Al", 0.816, 0.0068, 0.6018], ["O", 0.1148, 0.4529, 0.9253], ["O", 0.9522, 0.2337, 0.7474], ["Y", 0.0798, 0.6324, 0.1231], ["Al", 0.2158, 0.7132, 0.6905], ["O", 0.0684, 0.6982, 0.9469], ["O", 0.6291, 0.3755, 0.84], ["O", 0.8528, 0.4443, 0.8866], ["Al", 0.8973, 0.1996, 0.0739], ["Al", 0.9315, 0.4088, 0.2667], ["O", 0.6491, 0.896, 0.8875], ["Al", 0.2067, 0.6302, 0.4198], ["O", 0.8864, 0.7409, 0.5361], ["N", 0.8415, 0.3401, 0.1407], ["Al", 0.5455, 0.7127, 0.3935], ["O", 0.9596, 0.2985, 0.3796], ["O", 0.7475, 0.0835, 0.7232], ["O", 0.9584, 0.9548, 0.6287], ["O", 0.9566, 0.0987, 0.1913], ["Y", 0.7912, 0.7715, 0.9447], ["Al", 0.9103, 0.8028, 0.6955], ["O", 0.688, 0.7463, 0.1058], ["Y", 0.9999, 0.3134, 0.5803], ["N", 0.1419, 0.9647, 0.9465], ["Y", 0.0049, 0.0489, 0.814], ["O", 0.4261, 0.3516, 0.2482], ["Y", 0.4309, 0.1743, 0.3551], ["Al", 0.2574, 0.5186, 0.9096], ["N", 0.5663, 0.1164, 0.4901], ["Y", 0.3131, 0.9807, 0.8435], ["O", 0.7356, 0.3215, 0.6005], ["O", 0.0557, 0.6512, 0.4176], ["O", 0.0207, 0.1864, 0.9802], ["Al", 0.0415, 0.8476, 0.9576], ["O", 0.6571, 0.3059, 0.372], ["Al", 0.4086, 0.4705, 0.3498], ["Al", 0.6576, 0.9593, 0.7479], ["O", 0.5381, 0.5635, 0.355], ["Al", 0.6988, 0.2084, 0.4911], ["N", 0.2828, 0.5531, 0.3014], ["Al", 0.9179, 0.5915, 0.4887], ["O", 0.1484, 0.2292, 0.2429], ["O", 0.927, 0.8726, 0.8454], ["O", 0.2135, 0.5844, 0.7751], ["O", 0.4673, 0.8388, 0.3556], ["Y", 0.4388, 0.2597, 0.9103], ["O", 0.4244, 0.4007, 0.4879], ["O", 0.573, 0.2199, 0.047], ["Y", 0.7597, 0.5033, 0.721], ["O", 0.7436, 0.9819, 0.1942], ["O", 0.2306, 0.765, 0.1738], ["O", 0.8409, 0.6714, 0.7789], ["N", 0.3842, 0.443, 0.8511], ["Y", 0.6163, 0.036, 0.0542], ["O", 0.2654, 0.556, 0.0595], ["N", 0.7419, 0.8643, 0.6478], ["Al", 0.3238, 0.6427, 0.1738], ["O", 0.1717, 0.0954, 0.7446], ["O", 0.5147, 0.9549, 0.6864], ["Al", 0.5855, 0.639, 0.0656], ["O", 0.2834, 0.0395, 0.2653], ["O", 0.2119, 0.869, 0.4353], ["O", 0.0621, 0.7431, 0.6887], ["Y", 0.025, 0.8579, 0.4622], ["O", 0.9211, 0.854, 0.3029], ["Y", 0.1721, 0.1001, 0.0911], ["Y", 0.3832, 0.8969, 0.1823], ["O", 0.4631, 0.6899, 0.1411]]}, "structure_after_r2scan": {"lattice_angstrom": [[11.573, 0.075, -0.093], [0.075, 11.413, -0.324], [-0.093, -0.324, 11.135]], "sites_fractional": [["Al", 0.7225, 0.7376, 0.5387], ["O", 0.7932, 0.1281, 0.9774], ["O", 0.5724, 0.6318, 0.9101], ["Y", 0.8192, 0.7025, 0.2456], ["Y", 0.3707, 0.8428, 0.5389], ["O", 0.8682, 0.5347, 0.3402], ["N", 0.4011, 0.1613, 0.7461], ["Y", 0.643, 0.9697, 0.3626], ["Y", 0.129, 0.2819, 0.8591], ["O", 0.7952, 0.0875, 0.474], ["O", 0.8886, 0.6079, 0.0822], ["O", 0.5634, 0.5382, 0.6916], ["N", 0.2646, 0.2422, 0.0019], ["Y", 0.6096, 0.4523, 0.504], ["O", 0.9544, 0.4936, 0.6103], ["Al", 0.8888, 0.9634, 0.1975], ["Y", 0.3176, 0.4597, 0.6426], ["Y", 0.5166, 0.7462, 0.7537], ["O", 0.5181, 0.0373, 0.2387], ["O", 0.6882, 0.7633, 0.38], ["N", 0.183, 0.3177, 0.6464], ["O", 0.7461, 0.5817, 0.5431], ["N", 0.2817, 0.6473, 0.5546], ["Y", 0.2336, 0.3753, 0.163], ["Al", 0.2636, 0.1735, 0.6507], ["O", 0.6708, 0.5122, 0.0949], ["Al", 0.4683, 0.0906, 0.612], ["O", 0.9293, 0.8656, 0.0766], ["N", 0.3262, 0.0843, 0.5166], ["O", 0.0612, 0.4575, 0.195], ["N", 0.3365, 0.8123, 0.741], ["Y", 0.02, 0.5791, 0.7999], ["Al", 0.5316, 0.4915, 0.8361], ["Al", 0.8199, 0.4728, 0.0394], ["Y", 0.6348, 0.3451, 0.1831], ["Al", 0.0353, 0.1792, 0.3185], ["Al", 0.2198, 0.0231, 0.4078], ["O", 0.5516, 0.7268, 0.5503], ["O", 0.0752, 0.0744, 0.4199], ["Y", 0.7719, 0.2479, 0.8289], ["O", 0.4264, 0.9707, 0.0093], ["Al", 0.8127, 0.0079, 0.6024], ["O", 0.1152, 0.4611, 0.9216], ["O", 0.9497, 0.2275, 0.7447], ["Y", 0.0854, 0.6249, 0.1168], ["Al", 0.2158, 0.7158, 0.693], ["O", 0.062, 0.7035, 0.9488], ["O", 0.6277, 0.3745, 0.8505], ["O", 0.8539, 0.445, 0.8839], ["Al", 0.896, 0.1976, 0.0742], ["Al", 0.9346, 0.4099, 0.2626], ["O", 0.6449, 0.8919, 0.8798], ["Al", 0.2047, 0.6256, 0.4168], ["O", 0.8868, 0.7362, 0.531], ["N", 0.8413, 0.3433, 0.1357], ["Al", 0.5451, 0.7076, 0.3885], ["O", 0.963, 0.3053, 0.377], ["O", 0.7343, 0.0849, 0.7222], ["O", 0.954, 0.9556, 0.6287], ["O", 0.959, 0.1036, 0.1934], ["Y", 0.7944, 0.7793, 0.9468], ["Al", 0.9076, 0.8038, 0.6935], ["O", 0.6905, 0.755, 0.1081], ["Y", 0.0, 0.3051, 0.5793], ["N", 0.1434, 0.9627, 0.9464], ["Y", 0.0083, 0.0478, 0.8132], ["O", 0.4272, 0.3461, 0.2411], ["Y", 0.4282, 0.1741, 0.3535], ["Al", 0.2586, 0.5173, 0.9052], ["N", 0.5641, 0.1229, 0.4902], ["Y", 0.3119, 0.9848, 0.8468], ["O", 0.7354, 0.3248, 0.6063], ["O", 0.0565, 0.6503, 0.4106], ["O", 0.0201, 0.1877, 0.983], ["Al", 0.0388, 0.853, 0.9618], ["O", 0.6598, 0.3038, 0.372], ["Al", 0.411, 0.4668, 0.347], ["Al", 0.6533, 0.9571, 0.7409], ["O", 0.5387, 0.5552, 0.351], ["Al", 0.6962, 0.2098, 0.4929], ["N", 0.287, 0.5493, 0.2994], ["Al", 0.9214, 0.5869, 0.4866], ["O", 0.1567, 0.2335, 0.2513], ["O", 0.9257, 0.8777, 0.846], ["O", 0.213, 0.5897, 0.7765], ["O", 0.4649, 0.834, 0.3586], ["Y", 0.4362, 0.2654, 0.9141], ["O", 0.4232, 0.3975, 0.4841], ["O", 0.5721, 0.2178, 0.0501], ["Y", 0.7612, 0.5027, 0.7226], ["O", 0.7421, 0.9963, 0.1995], ["O", 0.2328, 0.7587, 0.1772], ["O", 0.8436, 0.6748, 0.7766], ["N", 0.3852, 0.4445, 0.8442], ["Y", 0.6119, 0.0346, 0.0553], ["O", 0.27, 0.5501, 0.0588], ["N", 0.7449, 0.8658, 0.6418], ["Al", 0.3283, 0.6394, 0.1764], ["O", 0.1717, 0.0956, 0.7439], ["O", 0.5138, 0.9511, 0.6719], ["Al", 0.5912, 0.6442, 0.0692], ["O", 0.2773, 0.0339, 0.2621], ["O", 0.2093, 0.8732, 0.4405], ["O", 0.0624, 0.7461, 0.6859], ["Y", 0.0267, 0.8546, 0.4663], ["O", 0.9133, 0.8647, 0.3111], ["Y", 0.1716, 0.1034, 0.0914], ["Y", 0.3822, 0.8923, 0.179], ["O", 0.4659, 0.6866, 0.1459]]}, "run_times": ["r²SCAN and HSE06 on the channel's crystal in our DFT code (4 atoms): 11 s on 16 vCPUs (Intel Xeon).", "melt, quench and vibrations of the glass with PET-MAD, 6 runs (109 atoms): 2,263 to 2,664 s each on 4 vCPUs (AMD EPYC).", "r²SCAN relaxation of the glass in our DFT code, 6 runs (109 atoms): 154 to 628 s each on 16 vCPUs (AMD EPYC, Intel Xeon).", "levels of the glass in our DFT code, once with HSE06 and twice with dielectric-dependent PBE0, 6 runs (109 atoms): 159 to 283 s each on 16 vCPUs (AMD EPYC).", "melt and quench of the insulator on the channel with PET-MAD, 10 runs (294 atoms): 724 to 4,471 s each on 16 vCPUs (AMD EPYC, Intel Xeon).", "r²SCAN relaxation of the stack in our DFT code, 10 runs (384 atoms): 407 to 1,516 s each on 16 vCPUs (AMD EPYC, Intel Xeon)."]}